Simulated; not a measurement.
{"formula": "Sn2GeAsP2", "space_group": "Fmm2", "property": "Mössbauer parameters", "of": {"nucleus": "119Sn"}, "method": {"name": "r²SCAN", "program": "dft", "known_error": "In our tests its isomer shifts missed 27 measured ones by 0.12 mm/s on average, and its splittings were typically a quarter off, and too large for tin(II)."}, "notes": ["The parameters are for atoms at rest. Velocities are for the γ ray of 23.87 keV. The splitting has the sign of eQVzz, for the excited level's tabulated quadrupole moment Q of −132 mb (Stone, IAEA, INDC(NDS)-0833, 2021).", "The isomer shift is against CaSnO₃ or SnO₂, from the density at the nucleus by a straight line that is fitted to the measured shifts of 27 sites. How well it ranks similar crystals hasn't been tested.", "Spin–orbit coupling is left out, which can move the gradients at and beside Sn. In our tests it moved some heavy elements' by next to nothing, and Bi's in Bi₂Se₃ by over half."], "structure": {"cell": {"a": 5.37, "b": 16.006, "c": 6.082}, "sites": [["Sn", "8c", 0, 0.1686, 0], ["Ge", "4a", 0, 0, 0.4856], ["As", "4a", 0, 0, 0.8987], ["P", "8c", 0, 0.1633, 0.4259]], "relaxed_in": "r²SCAN", "starting_structure": "a calculated one from the Alexandria database"}, "values": {"sites": {"Sn": {"isomer_shift_mm_per_s": 2.28, "quadrupole_splitting_mm_per_s": 0.25, "Vzz_1e21_V_per_m2": -2.91, "asymmetry": 0.55, "Vzz_axis": "towards a neighbouring P"}}}, "ground_state": {"method": "r²SCAN", "program": "dft", "energy_above_hull_meV_per_atom": 87, "magnetic_order": "none"}, "notes_on_the_results": {"notes": ["At Sn, a coarser mesh of k-points changes the quadrupole splitting by 0.02 mm/s.", "By Löwdin's projections, Sn's valence shell holds 1.48 s and 2.14 p electrons, of which the p orbital along the axis of Vzz holds 0.73 electrons, and the two across it 0.71 each on average. These counts move charge from anions to cations, so they compare only between sites with like neighbours, and to about 0.03 electron. In our tests an imbalance of under 0.2 electron followed the gradient poorly. In a few test crystals an s electron was worth about +3.6 mm/s of shift, and a p electron −0.4."]}, "run_times": {"this_property": ["r²SCAN single point with electric field gradients, 2 runs (6 atoms): 14 s (1,512 k-points) and 25 s (3,072 k-points) on 16 vCPUs (AMD EPYC).", "r²SCAN single point (6 atoms, 648 k-points): 40 s on 4 vCPUs (AMD EPYC).", "Together these used 13 vCPU-minutes."]}}